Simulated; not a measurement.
{"fragment": "Ir(C2H4)2(acac)", "formula": "IrC9H15O2", "covered_by": "H*, 10 in the cell, or 5.5 a nm²", "abbreviations": {"acac": "acetylacetonate, C5H7O2"}, "face": "Ir(211)", "about": "Part of a network of reactions for the thermal atomic layer deposition of Ir on itself. The slab was cut from the crystal at rev-vdW-DF2's lattice (a = 3.859 Å), and is 8.5 Å thick, with its lowest 50% of atoms held. It has (111) terraces three atoms wide, between (100) steps. In rev-vdW-DF2's tests of this slab with Cl, CO and an adatom, a finer k-mesh than the energies' moved an energy of adsorption by up to 0.008 eV (0.4%), a wider cell (where the site was the same) by 0.009 eV (0.5%), and more held layers by 0.02 eV (1.2%), where the percentages are of those energies' mean size.", "method": "Plane-wave PAW DFT in our DFT code. rev-vdW-DF2 made the structures and vibrations, from starts that learned potentials proposed, and r²SCAN+rVV10, optB88-vdW and RPBE are single points on those structures. optB88-vdW is close kin to rev-vdW-DF2, so their agreement shows little. RPBE has no dispersion, so it binds large fragments too weakly, to the slab and to each other. A star marks what is adsorbed. Energies are electronic, with no zero-point energy unless they say so. PET-MAD ran with D3 dispersion. The slab is Ir120, with its lowest 60 atoms held, in a cell of 1.82 nm² by 27.5 Å, with a dipole correction. Its k-mesh is 2×2 shifted for structures and 2×2 shifted for energies, which are extrapolated from a Gaussian smearing of 0.2 eV. Each energy had a search for lower electronic states. rev-vdW-DF2's also tested for a magnet, and the other methods have spin only where it found one. In a bond or a structure the slab's atoms are marked (s) and the layer's (l), and z is from the slab's highest atom under the layer alone. Atoms count as bonded within 1.22 times the sum of their covalent radii plus 0.1 Å, and hollows of different stacking aren't told apart. Wavenumbers are with the slab held still, so by the reduced mass the stretch of a bond to one of its atoms is too low, by up to about half where that atom is much the lighter. The layer is held still too, so the stretch of a heavy atom's bond to one of its light atoms can be several times too low. The layer's copies are spectators, and whatever the equation names is added to them. Every structure has that same count, which stay whole on the slab but are arranged anew, and its energy is taken against the layer alone, as its own search arranged it, which needn't be the lowest way. What is added can squeeze the spectators into the rest of a small cell, which can cost more than on a wide face at this coverage. Only a metal atom that is added, bare or in a complex, may bond to spectators, and not if one of its ligands is their like. Any other bond to one counts as another species, and so as another step. Whether such a layer would form, or last at a process's temperature, isn't tested here.", "the_layer_alone_in_rev-vdW-DF2": {"copies_by_their_bonds": {"H to 2 Ir": 10}}, "known_errors": ["Against 9 binding energies of H, O and small molecules on Ru, Rh and Ir, derived from measurements, the mean absolute error was 0.33 eV (29% of the mean size) in rev-vdW-DF2, 0.49 (43%) in r²SCAN+rVV10, 0.33 (29%) in optB88-vdW and 0.29 (25%) in RPBE. In rev-vdW-DF2, all of them were too strong. RPBE's error is mostly that of NH₃ and two alkanes, which it binds too weakly or not at all. In rev-vdW-DF2, 7 differences between them of over 0.2 eV (0.61 on average) were 25% off, and 100% had the right sign. So rev-vdW-DF2 missed our pass mark (0.2 eV and 25%, with differences under 50% off and 85% right in sign). Trends between faces are barely tested. No measured case had a halogen, a precursor or a large ligand, or was on Mo or a compound.", "In all 26 whole reactions that were checked against tabulated enthalpies (of metal halides, carbonyls and RuO₄), all four methods put the way from the gaseous precursor to the film too far uphill, by a mean 1.6 to 1.9 eV a molecule (47% to 57% of the mean size). Their spread doesn't show this error, and how it's shared among the steps is unknown.", "That check is of clean faces. Among spectators only two values were checked, water's binding among O on Ru and CO's barrier to burning among O on Rh (with 0.44 of a layer, against the measured 0.5), and the mean absolute error was 0.18 eV (20% of the mean size) in rev-vdW-DF2, 0.33 (37%) in r²SCAN+rVV10, 0.18 (21%) in optB88-vdW and 0.27 (30%) in RPBE. These are too few for a pass.", "A lower arrangement may exist. A fragment that is no step's reactant has seldom had such a start.", "Of 161 random states and tops on covered faces, a search twice as long from another seed found one lower by over 0.1 eV for 29 (18%), by 1.12 eV at most, and only a higher one for 25. It found one for 1 of the 2 that had none.", "In 14 random cases with no spin in the narrower cells, VASP's r²SCAN+rVV10 gave the saddles' heights over their two ends within 0.008 eV of this program's on average (1.0% of their mean size), and 0.04 eV at worst."], "search": "The learned potential PET-MAD relaxed 56 starts, and then 32 changes to the lowest. The starts brought the free molecule down onto the layer or into a hole in it, or took its poses from the clean face, so a lower form may lie behind a barrier. Some were set aside, as it broke up (3 starts). Another learned potential relaxed the lowest again. DFT relaxed 5 of the proposed structures.", "reaction": "Ir(C2H4)2(acac)(g) → Ir(C2H4)2(acac)*", "its_energy_eV": {"covered": {"rev-vdW-DF2": -2.01, "r²SCAN+rVV10": -2.62, "optB88-vdW": -1.98, "RPBE": 0.55, "range": "3.17 eV, 177% of their mean size (0.64 eV without RPBE)", "signs": "differ, but only by RPBE's"}, "clean": {"rev-vdW-DF2": -3.2, "r²SCAN+rVV10": -3.92, "optB88-vdW": -3.1, "RPBE": -0.46}}, "rise_from_the_clean_face_eV": {"rev-vdW-DF2": 1.19, "r²SCAN+rVV10": 1.3, "optB88-vdW": 1.11, "RPBE": 1.0, "range": "0.30 eV, 26% of their mean size (0.19 eV without RPBE)", "signs": "agree"}, "entrance": "PET-MAD pressed the molecule through the layer onto the slab and lifted it off in several ways, and DFT relaxed only the highest point of the lowest one or two, with the height of its centre held and springs that keep its bonds from stretching far, which can raise it. A point whose layer then moved by over 0.8 Å is passed over, so the easiest way in may be lower. It lay 3.0 Å from the slab, and at -0.67 eV against the free molecule in rev-vdW-DF2. So no clear barrier over the gas was seen, but the potential may hide one further in.", "in_rev-vdW-DF2": {"bonded": "Ir to 2 Ir; C to 1 Ir (×2); O to 1 Ir", "bonded_on_the_clean_face": "Ir to 2 Ir; C to 1 Ir (×3); H to 1 Ir; O to 1 Ir (×2)", "bonds_to_the_slab_Å": {"Ir1–Ir(s)": [2.72, 2.81], "C18–Ir(s)": [2.24], "O19–Ir(s)": [2.05], "C20–Ir(s)": [2.2]}, "own_bonds_Å": {"Ir1–C2": 2.14, "Ir1–C5": 2.12, "C2–C5": 1.45, "Ir1–C8": 2.12, "Ir1–C11": 2.17, "C8–C11": 1.42, "C14–C18": 1.5, "Ir1–O19": 2.15, "C18–O19": 1.4, "C18–C20": 1.45, "C20–C22": 1.46, "C22–C23": 1.5, "Ir1–O27": 2.14, "C22–O27": 1.26}, "bader_charge_e": 0.01, "bader_charges_e": {"Ir1": 0.69, "C2": -0.12, "C5": -0.08, "C8": -0.08, "C11": -0.1, "C14": 0.04, "C18": 0.43, "O19": -0.97, "C20": -0.1, "C22": 0.82, "C23": 0.01, "O27": -1.09}, "work_function_eV": {"the_layer_alone": 5.71, "with_it": 4.57}, "wavenumbers_cm-1": "29 54 66 68 88 98 107 119 133 159 174 181 200 207 231 244 261 280 326 374 390 401 413 440 494 507 531 554 594 645 777 786 799 814 826 838 886 895 900 965 967 977 988 998 1003 1009 1011 1101 1129 1182 1189 1193 1201 1238 1339 1354 1387 1402 1406 1412 1414 1420 1431 1450 1464 1495 2917 2927 2975 2985 2990 2997 3009 3025 3036 3037 3049 3058 3073 3097 3107", "to_the_nearest_spectators_Å": ["C20–H(l) 2.60", "H24–H(l) 2.78", "H13–H(l) 2.92"], "structure_Å": "Ir1 0.00 0.00 2.24; C2 1.73 -1.14 2.78; H3 1.55 -2.20 2.96; H4 2.63 -0.94 2.19; C5 1.39 -0.19 3.82; H6 1.98 0.73 3.89; H7 1.00 -0.54 4.78; C8 -1.14 -1.20 3.57; H9 -1.75 -0.55 4.20; H10 -0.53 -1.93 4.11; C11 -1.56 -1.52 2.25; H12 -1.26 -2.47 1.81; H13 -2.49 -1.10 1.85; C14 2.11 3.79 2.53; H15 2.36 3.40 3.53; H16 1.90 4.87 2.61; H17 2.98 3.65 1.87; C18 0.92 3.05 1.98; O19 1.24 1.70 1.80; C20 -0.43 3.48 2.23; H21 -0.53 4.46 2.70; C22 -1.61 2.64 2.44; C23 -2.91 3.34 2.70; H24 -3.74 2.73 2.32; H25 -3.04 3.45 3.79; H26 -2.94 4.33 2.24; O27 -1.61 1.38 2.51; Ir(s) 0.55 1.29 -0.09; Ir(s) 1.05 -1.36 0.02; Ir(s) 0.02 3.94 0.13; H(l) 0.42 5.54 0.89; H(l) -5.85 1.39 1.09; H(l) -5.30 -1.28 1.08"}, "doubts": ["Some of these results are doubtful; see the notes after them."], "notes_on_the_results": {"doubts": ["On PET-MAD 16 of 112 starts of Ir(C2H4)2(acac)* on the clean face broke up, so it may split as it lands. Its state is only the lowest that stayed whole."]}, "run_times": ["a search for a fragment's layers with the learned potential PET-MAD (163 atoms): 3,599 s on 16 vCPUs (AMD EPYC).", "anneals by molecular dynamics, and relaxations with a learned potential, and not DFT (130 atoms): 64 s on one shared H100.", "relaxations with a learned potential, and not DFT, 2 runs (130 to 157 atoms): 1 to 2 s each on one shared H100.", "rev-vdW-DF2 relaxation of a slab in our DFT code, 9 runs (130 to 157 atoms): 131 to 3,626 s each on 16 vCPUs (AMD EPYC, Intel Xeon).", "rev-vdW-DF2 single point on a slab in our DFT code, with a search for lower electronic states, 7 runs (130 to 157 atoms): 92 to 838 s each on 16 vCPUs (AMD EPYC, Intel Xeon).", "a search for a fragment's poses with the learned potential PET-MAD (147 atoms): 2,318 s on 16 vCPUs (AMD EPYC).", "a search for a fragment's poses among spectators with the learned potential PET-MAD (157 atoms): 2,726 s on 16 vCPUs (Intel Xeon).", "r²SCAN+rVV10 single point on a slab in our DFT code, with a search for lower electronic states, 4 runs (130 to 157 atoms): 235 to 2,078 s each on 16 vCPUs (AMD EPYC, Intel Xeon).", "optB88-vdW single point on a slab in our DFT code, with a search for lower electronic states, 4 runs (130 to 157 atoms): 80 to 491 s each on 16 vCPUs (AMD EPYC).", "RPBE single point on a slab in our DFT code, with a search for lower electronic states, 4 runs (130 to 157 atoms): 65 to 664 s each on 16 vCPUs (AMD EPYC, Intel Xeon).", "rev-vdW-DF2 force constants of an adsorbate by finite differences in our DFT code, 5 runs (157 atoms): 1,942 to 5,858 s each on 16 vCPUs (AMD EPYC, Intel Xeon).", "rev-vdW-DF2 relaxation with a molecule's height held in our DFT code, with the learned potential PET-MAD choosing the steps, 2 runs (157 atoms): 1,271 to 3,204 s each on 16 vCPUs (AMD EPYC, Intel Xeon)."]}